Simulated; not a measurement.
{"series": "Capture at the (+1/0) level of Mo on a group-IV site, in several hosts", "what_changes": "the host", "about": "These values are gathered from the members' own records, and the series may have further members that aren't given here. A pair of members is compared in the methods that have both. The methods disagree on it if two put it in opposite orders, each by more than any stated margin, and it's otherwise too close to tell if one is within that margin. Signs are counted likewise. A percentage is null where the mean size is within the margin. Agreement between methods doesn't show that they're right.", "quantities": [{"quantity": "the level above the valence band, in eV", "methods_and_checks": ["DFT, in supercells of 120 to 224 sites, with the screened hybrid HSE06, r²SCAN with 1/ε∞ of exact exchange (DD-r²SCAN), the middle-range hybrid HISS and plain r²SCAN. Each has its own band edges and its own curves, along the line between the two charges' minima. A small v is a vacancy. HSE06's levels passed their lab check, missing 55 measured ones, mostly in Si, Ge and GaN, by 0.13 eV on average (10% of the gap), while HISS's and r²SCAN's failed it. HSE06's differences within a host missed by 0.14 eV, nearly their own mean size, its only three in oxides were about 0.4 eV too shallow, and no gate oxide or silicon nitride was checked."], "members": [{"member": "Mo_Si in 3C-SiC", "HSE06": 1.27, "DD-r²SCAN": 1.32, "HISS": 1.39, "r²SCAN": 0.93}, {"member": "Mo_Si in 4H-SiC", "note": "It lies on the quasi-cubic site of Si.", "HSE06": 1.19, "DD-r²SCAN": 1.24, "HISS": 1.3, "r²SCAN": 0.88}, {"member": "Mo_C in diamond", "note": "Its own record has further notes.", "HSE06": 0.79, "DD-r²SCAN": 0.8, "HISS": 1.06, "r²SCAN": 0.29}], "agreement": {"margin": 0.03, "all methods": {"on_each_member's_sign": {"agree": 3, "disagree": 0}, "on_each_pair's_order": {"agree": 3, "disagree": 0}}, "DD-r²SCAN against HSE06": {"on_each_member's_sign": {"agree": 3, "disagree": 0}, "on_each_pair's_order": {"agree": 3, "disagree": 0}, "mean_difference": 0.0367, "mean_absolute_difference_as_percent_of_the_mean_size": 3.4, "mean_absolute_difference_in_changes_between_members_as_percent_of_their_mean_size": 8.3}, "HISS against HSE06": {"on_each_member's_sign": {"agree": 3, "disagree": 0}, "on_each_pair's_order": {"agree": 3, "disagree": 0}, "mean_difference": 0.167, "mean_absolute_difference_as_percent_of_the_mean_size": 15.4, "mean_absolute_difference_in_changes_between_members_as_percent_of_their_mean_size": 33.3}, "r²SCAN against HSE06": {"on_each_member's_sign": {"agree": 3, "disagree": 0}, "on_each_pair's_order": {"agree": 3, "disagree": 0}, "mean_difference": -0.383, "mean_absolute_difference_as_percent_of_the_mean_size": 35.4, "mean_absolute_difference_in_changes_between_members_as_percent_of_their_mean_size": 39.6}}}, {"quantity": "the mean of the two charges' relaxation energies, in eV", "methods_and_checks": ["DFT, in supercells of 120 to 224 sites, with the screened hybrid HSE06, r²SCAN with 1/ε∞ of exact exchange (DD-r²SCAN), the middle-range hybrid HISS and plain r²SCAN. Each has its own band edges and its own curves, along the line between the two charges' minima. A small v is a vacancy. These missed their lab check: 20 in HSE06, mostly in GaN, were too large by 0.17 eV on average (53% of their mean), as an offset and not a factor, though changes within a host were good to 28%."], "members": [{"member": "Mo_Si in 3C-SiC", "HISS": 0.36, "r²SCAN": 0.3}, {"member": "Mo_Si in 4H-SiC", "note": "It lies on the quasi-cubic site of Si.", "DD-r²SCAN": 0.34, "HISS": 0.37, "r²SCAN": 0.31}, {"member": "Mo_C in diamond", "note": "Its own record has further notes.", "HSE06": 0.1, "DD-r²SCAN": 0.1, "HISS": 0.09, "r²SCAN": 0.1}]}, {"quantity": "the classical barrier to capturing an electron, in eV, where the level is in the gap and the curves give one under 2.5", "methods_and_checks": ["DFT, in supercells of 120 to 224 sites, with the screened hybrid HSE06, r²SCAN with 1/ε∞ of exact exchange (DD-r²SCAN), the middle-range hybrid HISS and plain r²SCAN. Each has its own band edges and its own curves, along the line between the two charges' minima. A small v is a vacancy. These missed their lab check: half of 16 in HSE06 were 0.12 to 2.3 eV where the measured activation energy is under 0.09, so a high one doesn't show that the real capture is slow."], "members": [{"member": "Mo_Si in 3C-SiC"}, {"member": "Mo_Si in 4H-SiC", "note": "It lies on the quasi-cubic site of Si."}, {"member": "Mo_C in diamond", "note": "Its own record has further notes. HSE06's is over 2.5."}]}, {"quantity": "the classical barrier to capturing a hole, in eV, where the level is in the gap and the curves give one under 2.5", "methods_and_checks": ["DFT, in supercells of 120 to 224 sites, with the screened hybrid HSE06, r²SCAN with 1/ε∞ of exact exchange (DD-r²SCAN), the middle-range hybrid HISS and plain r²SCAN. Each has its own band edges and its own curves, along the line between the two charges' minima. A small v is a vacancy. These missed their lab check: half of 16 in HSE06 were 0.12 to 2.3 eV where the measured activation energy is under 0.09, so a high one doesn't show that the real capture is slow."], "members": [{"member": "Mo_Si in 3C-SiC", "note": "HSE06's, DD-r²SCAN's, HISS's and r²SCAN's rest on an extended curve."}, {"member": "Mo_Si in 4H-SiC", "note": "It lies on the quasi-cubic site of Si. HSE06's, DD-r²SCAN's, HISS's and r²SCAN's rest on an extended curve."}, {"member": "Mo_C in diamond", "note": "Its own record has further notes. HSE06's is not found, as the level stops moving."}]}]}